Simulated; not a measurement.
{"formula": "K3Mn2GeCl9", "space_group": "P-3m1", "property": "band gap", "method": {"name": "HSE06, without phonons or spin–orbit coupling", "program": "dft", "known_error": "We have no test on such magnets, and in our tests on 44 magnetic insulators of 3d metals HSE06 missed the measured gap by 0.7 eV on average."}, "notes": ["Excitations within a partly filled d shell can absorb light far below this gap.", "The remaining notes are on the crystal's structure and ground state.", "r²SCAN+U+rVV10 can choose the wrong magnetic order, or give one to a crystal that really has none."], "values": {"band_gap_eV": 3.78, "gap_type": "indirect", "valence_top_at": "K", "conduction_bottom_at": "A", "least_direct_gap_eV": 4.13, "least_direct_gap_at": "H", "sizes_of_the_largest_moments_within_atomic_spheres_μB": {"Mn": 4.44}}, "structure": {"cell": {"a": 7.15, "c": 8.77}, "sites": [["K", "1a", 0, 0, 0], ["K", "2d", "1/3", "2/3", 0.3334], ["Mn", "2d", "1/3", "2/3", 0.8393], ["Ge", "1b", 0, 0, 0.5], ["Cl", "3e", 0.5, 0, 0], ["Cl", "6i", 0.1701, 0.8299, 0.6725]], "relaxed_in": "r²SCAN+U+rVV10 (U = 1.7 eV on Mn)", "starting_structure": "a calculated one from the Alexandria database"}, "ground_state": {"method": "r²SCAN+U+rVV10", "program": "dft", "energy_above_hull_meV_per_atom": 53, "band_gap_eV": 3.19, "magnetic_order": "antiferromagnetic"}, "run_times": {"this_property": ["HSE06 single point with band energies (15 atoms, 18 k-points, bands at 3 k-points, spin-polarised): 80 s on 16 vCPUs (Intel Xeon)."]}}